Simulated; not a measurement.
{"formula": "Ag2BeSnSe4", "space_group": "I-42m", "property": "point defect", "of": {"defect": "Ag on Sn's site"}, "method": {"name": "HSE06 supercell at one k-point, with the atoms held where r²SCAN+rVV10 left them after a search in PBEsol, and corrected for its size", "program": "VASP 6.6.1, with our DFT code for the band gap and the permittivities, and pydefect 0.10.1 for the correction"}, "notes": ["Where Ag has a partly filled d or f shell, its levels are less sure, since its structures and spins come from semilocal functionals, and a hybrid too can misplace such a shell.", "Each charge's spin was chosen at a k-point that splits degenerate levels, and in PBEsol unless another came close there, so a higher one may be the true one. Only the nearest neighbours are listed, so longer bonds may be left out.", "The remaining notes are on the crystal's structure and ground state.", "The ground state's two gaps alone don't show whether spin–orbit coupling has inverted the bands.", "r²SCAN+rVV10 puts Cu's and Ag's filled d levels too high, so such a compound's gap is typically 0.6 to 1.1 eV too narrow, and can close."], "caution": "Some of these results are doubtful; see the notes after them.", "structure": {"cell": {"a": 5.52, "c": 12.643}, "sites": [["Ag", "4d", 0, 0.5, 0.25], ["Be", "2a", 0, 0, 0], ["Sn", "2b", 0, 0, 0.5], ["Se", "8i", 0.2254, 0.2254, 0.1116]], "relaxed_in": "r²SCAN+rVV10", "starting_structure": "a calculated one, made by putting other elements into a structure from the Materials Project or the Crystallography Open Database and relaxing it with the learned potential PET-OMat"}, "values": {"host_band_gap_eV": 0.72, "stable_charges": null, "transition_levels": null}, "ground_state": {"method": "r²SCAN+rVV10", "program": "our DFT code", "energy_above_hull_meV_per_atom": 54, "magnetic_order": "none"}, "notes_on_the_results": {"notes": ["Charges from +1 to −3 were calculated, in a supercell of 48 atoms whose images lie 10.8 Å apart. There, at one mean-value k-point, away from Γ, VASP relaxed 15 defect structures with PBEsol, and then, with r²SCAN+rVV10, the best at each charge that the defect held. A relaxation stops, often at its first step in the second functional, once it is predicted to gain under 4 meV more in the first or 8 meV in the second, and that gain is counted. One that runs out of steps may have up to 50 meV left. The size correction (after Kumagai and Oba) uses a static permittivity of 9.5 to 12.0 by axis, from our DFT code's perturbation theory with r²SCAN. That functional gives this crystal a direct gap of only 0.19 eV, so the permittivity is a rough one, from a coarse k-mesh that avoids the points of high symmetry.", "VASP then ran HSE06 on four of the defect's structures and on the perfect cell, with the atoms held. Those are the states that were stable in r²SCAN or might become so, with any other spin that lay lowest in PBEsol but that neither of the two could hold, and the hybrid hasn't tested any other charge. The valence-band top is the perfect cell's highest level, moved by r²SCAN's step from its k-point to the true top, and the gap of 0.7 eV is HSE06's by our DFT code. These values leave out spin–orbit coupling, which narrows the ground state's gap by 0.06 eV.", "The study in r²SCAN has these doubts. At a charge of −2, but for the move of the conduction-band bottom to HSE06's, electrons are bound hardly more deeply than in the perfect crystal, if at all, and may lie on the host. So that charge isn't counted. A separate search, for the crystal's doping limits, found this defect lower, with a formation energy at the valence-band top of 1.47 eV at a charge of −1. So which charges are stable isn't settled, nor is any level or energy that this undercuts. The closed shell at a charge of −3 didn't come out stable, but may be, since in r²SCAN the size correction and the valence-band top's move to HSE06's come to over two thirds of its level's height. Whether a charge more negative than 0 is stable isn't known, since that turns on an energy that this method can't give. The hybrid ran only on its structures, so a level beside a charge of 0, −1 and −2 isn't settled here either.", "A carrier is widely spread in the hybrid. In so small a cell its exchange with itself and the size correction then make its level too deep, so that isn't settled.", "A charge of +1 or −1 isn't counted, since its last carriers are probably the band's own, which only so small a cell holds near the defect.", "As the Fermi level rises through the gap, the defect's charge seems to go from +1 to 0, then −1. (+1/0) isn't settled, and came out 0.02 eV above the valence-band top and 0.71 eV below the conduction-band bottom. (0/−1) isn't settled, and came out 0.44 eV above the valence-band top and 0.29 eV below the conduction-band bottom.", "Counting from the valence-band top, the study from r²SCAN+rVV10's energies, in the same gap, has (0/−2) at 0.59 eV. Not all of that study's levels are settled.", "At a charge of −1, with two unpaired electrons and 45% of the atoms' spin on five Se and one Ag, it has 4 Se at 2.60 Å, where Sn had 4 Se at 2.57 Å. At a charge of 0, with one unpaired electron and 38% of the atoms' spin on four Se, it has 4 Se at 2.58 to 2.60 Å, where Sn had 4 Se at 2.57 Å. At a charge of +1, it has 4 Se at 2.59 Å, where Sn had 4 Se at 2.57 Å.", "At a charge of +1 and −1 a carrier has a wide orbital, which in so small a cell gains up to 0.11 eV too much by exchange with itself, so it may be bound that much less.", "In r²SCAN another spin lay about as low at a charge of 0. The hybrid may not have been run with that spin, so such a charge may be more stable than it seems here."], "on_the_method": {"known_error": "This sort of defect wasn't checked systematically, but donors' levels deeper than 0.1 eV were 0.3 eV from measured ones on average, and anion vacancies' 0.5 eV."}}, "run_times": {"this_property": ["Our DFT code, r²SCAN single point, 2 runs (8 atoms): 7 s (75 k-points) and 14 s (200 k-points) on 4 vCPUs (AMD EPYC).", "Our DFT code, r²SCAN single point with band energies, 3 runs (8 atoms, 147 k-points): from 9 s (bands at 3 k-points) to 18 s (bands at 70 k-points) on 4 vCPUs (AMD EPYC), summing to 37 s.", "Our DFT code, HSE06 single point with band energies, 2 runs (8 atoms, 75 k-points): 51 s (bands at 1 k-point) and 80 s (bands at 3 k-points) on 16 vCPUs (AMD EPYC).", "Our DFT code, HSE06 single point (8 atoms, 75 k-points): 19 s on 16 vCPUs (AMD EPYC).", "Our DFT code, r²SCAN single point with band energies (8 atoms, 147 k-points, bands at 4 k-points): 10 s on 4 vCPUs (Intel Xeon 6975P-C).", "Our DFT code, r²SCAN DFPT permittivity and Born charges with their ground state (8 atoms, 75 k-points): 32 min on 4 vCPUs (Intel Xeon Platinum 8124M).", "Our DFT code, r²SCAN DFPT Γ-point phonons with their ground state (8 atoms, 75 k-points): 54 min on 4 vCPUs (Intel Xeon 6975P-C).", "pydefect, finite-size charge corrections, 20 runs: 2 to 4 s each on 4 vCPUs (AMD EPYC), summing to 52 s.", "Its runs, timed or not, include those on the perfect crystal, and the semilocal search for the defect's structures."]}}